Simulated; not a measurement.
{"formula": "C5H4N4O", "space_group": "P2_1/c", "property": "spin–orbit splittings at the band edges", "method": {"name": "r²SCAN with spin–orbit coupling", "program": "dft", "known_error": "In our tests on 11 semiconductors with no atom heavier than tellurium, r²SCAN's split-off energies were typically 5% under the measured ones (in Carrier and Wei, arXiv:cond-mat/0403409), while its gaps are usually too narrow, and its spin splittings have had only one test against measurement (Sakano et al., arXiv:1205.3005)."}, "notes": ["The bands, and so the gap, were made self-consistent with spin–orbit coupling, with no atom moved.", "The crystal has an inversion, which with time reversal keeps every level twofold, so no band's spins are split.", "Coordinates of k are in the reciprocal axes of the conventional cell.", "The remaining notes are on the crystal's structure and ground state.", "In a crystal of molecules, the gap in r²SCAN+rVV10 was typically 35 to 45% narrower than by G₀W₀ in our tests."], "caution": "The crystal's structure or ground state is in some doubt; see the notes after the results.", "structure": {"cell": {"a": 3.67, "b": 20.728, "c": 6.986, "beta": 95.22}, "sites": [["C", "4e", 0.0481, 0.0867, 0.0902], ["C", "4e", 0.0926, 0.0557, 0.2661], ["C", "4e", 0.1909, 0.1488, 0.0662], ["C", "4e", 0.2862, 0.0901, 0.4143], ["C", "4e", 0.415, 0.1519, 0.3746], ["H", "4e", 0.0203, 0.5082, 0.2111], ["H", "4e", 0.1031, 0.5646, 0.5328], ["H", "4e", 0.1505, 0.1723, 0.9275], ["H", "4e", 0.3948, 0.7412, 0.3589], ["O", "4e", 0.2228, 0.7256, 0.9179], ["N", "4e", 0.3871, 0.0761, 0.6033], ["N", "4e", 0.3761, 0.1825, 0.206], ["N", "4e", 0.4162, 0.6713, 0.955], ["N", "4e", 0.4318, 0.6253, 0.8207]], "relaxed_in": "r²SCAN+rVV10", "starting_structure": "a measured one from the Crystallography Open Database"}, "values": {"r²SCAN_gap_without_the_coupling_eV": 3.29, "r²SCAN_gap_with_the_coupling_eV": 3.29, "valence_top_at": "near k = (0.4, 0, 0.35)", "conduction_bottom_at": "Γ", "valence_spin_splitting_meV": 0, "valence_spin_splitting_coefficient_α_eV_Å": 0, "conduction_spin_splitting_meV": 0, "conduction_spin_splitting_coefficient_α_eV_Å": 0}, "ground_state": {"method": "r²SCAN+rVV10", "program": "dft", "energy_above_hull_meV_per_atom": 407, "magnetic_order": "none"}, "notes_on_the_results": {"notes": ["Without the coupling, neither edge is a threefold level that lies clear of the other bands, so no split-off energy is given.", "The remaining notes are on the crystal's structure and ground state.", "Another structure of this formula, a measured one (COD 2214388) in space group P2_1/c too, made of separate C₅H₄ON₄ molecules whose atoms are bonded differently, lies 272 meV per atom below the crystal."]}, "run_times": {"this_property": ["r²SCAN single point, 2 runs (56 atoms): 17 s (18 k-points) and 49 s (100 k-points) on 16 vCPUs (Intel Xeon).", "r²SCAN single point with band energies, 3 runs (56 atoms, 18 k-points): from 8 s (bands at 10 k-points) to 17 s (bands at 60 k-points) on 16 vCPUs, summing to 36 s.", "r²SCAN+SOC single point with band energies (56 atoms, 18 k-points, with a search for the band edges over many further k-points): 34 s on 16 vCPUs (Intel Xeon).", "Together these used 36 vCPU-minutes."]}}